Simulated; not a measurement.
{"defect": "Sn in place of Ga", "place": "0.4 Å into the amorphous InGaZnO₄ from interface 2, amorphous InGaZnO₄ over amorphous Al₂O₃", "stack": "amorphous Al₂O₃ on amorphous InGaZnO₄", "series": ["an impurity on one Ga site of amorphous InGaZnO₄ (at atom Ga9) in a stack of amorphous Al₂O₃ on amorphous InGaZnO₄, by its element", "Sn on the Ga site of amorphous InGaZnO₄ in a stack of amorphous Al₂O₃ on amorphous InGaZnO₄, by its depth at interface 2, amorphous InGaZnO₄ over amorphous Al₂O₃"], "model": "The clean cell has 270 atoms and is 11.0 × 11.0 Å in the plane. It repeats 14 Å of amorphous InGaZnO₄ and 11 Å of amorphous Al₂O₃, with no vacuum. The periodic stack has 14 Å of amorphous InGaZnO₄ and 11 Å of amorphous Al₂O₃, with two abrupt interfaces and no hydrogen. Both glasses were melted and quenched together, with walls to keep their cations from mixing, on the learned potential NEP89, and then annealed on the learned potential PET-MAD, while a restraint kept the layers from polarising along the normal. This one was chosen from 8 that r²SCAN relaxed, by their energies, gaps, built-in fields and odd coordinations. r²SCAN aged it by keeping whichever of 630 local disturbances lowered it, and relaxed its atoms and its period at a fixed area. The disorder of so small a cell leaves a built-in field of about 0.4 V/nm in the amorphous InGaZnO₄, in r²SCAN. It is one model of many possible local structures.", "method": "Plane-wave PAW DFT in our DFT code, with waves that fade out about a cutoff of 510 eV and end at 561, the one k-point (¼, ¼, ¼) and 0.01 eV of Gaussian smearing. The meta-GGA r²SCAN and the screened hybrid HSE06 each relaxed all the atoms, at a fixed lattice. The learned potential PET-MAD, which knows no charge, relaxed 44 starts near this site and proposed 15 forms. Rough neutral single points, and then the relaxed states' orbitals, suggested which charges could be stable with the Fermi level between about -0.1 and 4.2 eV on HSE06's scale below. No charge past ±4 was tried, nor past ±2 in a cell that differs from the clean one only by an O atom or an added H. r²SCAN relaxed the likeliest forms, and some that were built by rule, with the charge +1 or 0. In each charge that it held, it also relaxed any new form among the lowest two that another learned potential found from those forms and 32 or more distortions. That search had two rounds, whose starts and forms are counted together, repeats included. The second had more and other distortions, and handed up to twice as many forms to r²SCAN. HSE06 relaxed the lowest of them and further starts, with the charge +1 or 0. Each charge's lowest state was then solved again, in every functional, with a free spin and a search for lower electronic states. A charge counts only if it stays at the defect. Its periodic images are removed by this study's own solution of Komsa and Pasquarello's model, with a Gaussian charge and a fitted dipole between layers of calculated permittivity, lined up at the far atoms. As a check, HSE06 relaxed each state again in a cell of twice the area, without that search. A layer's band edges are calculated apart, in the same functional on a k-mesh, and lined up by the potential at its inner atoms. They are the bulk material's, and lack a thin layer's confinement, though a monolayer's are those of the lone sheet. A crystal's have r²SCAN's shift from spin–orbit coupling, which nothing else has, and a glass's lie in the tails of its bands. No energy has vibrations or temperature.", "known_errors": "Against 10 measured levels of dangling bonds at Si and SiC under SiO₂, HSE06 was 0.58 eV off on average (28% of the gap). That failed our check, as it did no better between like cases than predicting no change. On Si its +1/0 levels were on average 0.31 eV too low (28%), and its 0/−1 levels 0.13 eV too high (12%). On SiC those of a C adatom over a second-layer C, which may not be the measured centre, were 2.01 eV too high (62%). Against 46 measured levels of main-group defects in bulk crystals, placed in the middle of such stacks' channels, HSE06 gave a value for 43, and was 0.13 eV off on average (7% of the gap). That missed our marks, but beat predicting no change between like cases. Against 24 measured levels of transition metals placed likewise, HSE06 was 0.18 eV off on average (13% of the gap). That passed our check. Against 9 measured levels in insulators, which are less surely assigned, HSE06 gave a value for 7, and was 0.54 eV off on average (8% of the insulator's calculated gap), mostly too low. That missed our marks, but beat predicting no change between like cases. Against 36 measured valence offsets at insulators, HSE06 was 0.73 eV off on average (36% of their size), mostly too low. That missed our marks, but beat predicting no change between like cases. HSE06's isotropic hyperfine couplings were a median of 22% from 9 measured ones. That missed our marks, but beat predicting no change between like cases. This stack's HSE06 barrier for holes from amorphous InGaZnO₄ into amorphous Al₂O₃, as a mean over its interfaces, is 1.21 eV (127%) under one laboratory's measurement, and has the opposite sign, so which side's band edge is the higher is probably wrong here. A 4×4 k-mesh moved r²SCAN's formation energies of seven defects by up to 0.03 eV (about 1%) in a stack on Si that is 12 Å wide, and a Si vacancy's by 0.18 eV (about 5%) in one of 11 Å. The search for forms had one round unless the method says two, and it can miss a lower one, above all in a glass. After one round, a harder search put some charge over 0.1 eV lower in r²SCAN in 18 of 70 random defects, by 0.55 eV on average (19% of those formation energies) and up to 1.3. After two, a third round did so in 8 of 50 others, by 0.47 eV on average (23% of those formation energies) and up to 1.0. A state with fewer than two unpaired electrons had our DFT code's light search for lower electronic states, and its standard one lowered none of 180 such states. In 139 defects, VASP's r²SCAN levels on the same structures differed by 0.02 eV on average (0.8% of the first layer's HSE06 gap).", "notes": ["None of the other charges that were tried gave HSE06 a deep level in that range. This cell can't show a shallow level.", "In HSE06 the valence band of amorphous Al₂O₃ reaches into the gap of amorphous InGaZnO₄, to 0.13 eV, so a level or a Fermi level under that lies in that band."], "conventions": "Edges, levels and orbitals count from each functional's own valence edge of amorphous InGaZnO₄, where that layer comes nearest to the defect. A formation energy has the Fermi level there, and exchanges atoms with grey Sn and α-Ga. A solid element has its r²SCAN structure, a dense k-mesh, and no spin unless it's Cr, Mn, Fe, Co or Ni. A hybrid's energy for a metal is a doubtful zero, as the program often warned there of an unstable state, and its search lowered Co and Ni by 0.1 to 0.3 eV an atom. Atoms keep their numbers in the clean stack. The near atoms' places count from the defect's centre, with z across the layers. Each is at its periodic image nearest that, so a bond may cross the cell's edge. An IAO charge is an atom's charge in our DFT code's intrinsic atomic orbitals.", "the_site_in_the_clean_stack_in_HSE06": {"atoms": [{"atom": "Ga9", "bonds_angstrom": ["O 1.860", "O 1.880", "O 2.010", "O 2.024", "O 2.110"], "iao_charge": 1.07}]}, "band_edges_eV": {"HSE06": {"amorphous InGaZnO₄": {"valence": 0.0, "conduction": 2.62}, "amorphous Al₂O₃": {"valence": 0.13, "conduction": 5.57}}, "HISS": {"amorphous InGaZnO₄": {"valence": 0.0, "conduction": 3.55}, "amorphous Al₂O₃": {"valence": 0.06, "conduction": 6.57}}, "TASK": {"amorphous InGaZnO₄": {"valence": 0.0, "conduction": 2.47}, "amorphous Al₂O₃": {"valence": 0.02, "conduction": 6.14}}, "r²SCAN": {"amorphous InGaZnO₄": {"valence": 0.0, "conduction": 1.51}, "amorphous Al₂O₃": {"valence": 0.1, "conduction": 4.47}}}, "lowest held charges as the Fermi level rises through the gap of amorphous InGaZnO₄": {"HSE06": ["+1"], "HISS": ["+1"], "TASK": ["+1"], "r²SCAN": ["+1"]}, "charge_states": [{"charge": "+1", "formation_energy_eV": {"HSE06": -1.66, "HISS": -2.24, "r²SCAN": -0.92}, "in_HSE06": {"net_spin_moment_mu_B": 0, "atoms": [{"atom": "Sn271", "bonds_angstrom": {"O128": 1.974, "O93": 1.999, "O97": 2.061, "O89": 2.099, "O92": 2.107, "O96": 2.316}, "iao_charge": 1.76}, {"atom": "Ga5", "bonds_angstrom": {"O257": 1.846, "O135": 1.879, "O121": 1.904, "O89": 1.963}, "bond_angles_degrees": [92.5, 100.2, 101.6, 105.8, 122.3, 125.5], "iao_charge": 1.09, "iao_charge_in_the_clean_stack": 1.09}, {"atom": "O96", "bonds_angstrom": {"Ga19": 1.812, "Al143": 1.912, "Sn271": 2.316}, "bond_angles_degrees": [88.4, 121.2, 121.8], "iao_charge": -0.82, "iao_charge_in_the_clean_stack": -0.8}, {"atom": "In22", "bonds_angstrom": {"O231": 2.042, "O203": 2.073, "O131": 2.138, "O64": 2.175, "O77": 2.21}, "iao_charge": 1.24, "iao_charge_in_the_clean_stack": 1.23}, {"atom": "O65", "bonds_angstrom": {"Ga19": 1.818, "Zn46": 1.915, "In35": 2.271}, "bond_angles_degrees": [100.5, 125.1, 134.3], "iao_charge": -0.98, "iao_charge_in_the_clean_stack": -0.95}, {"atom": "In39", "bonds_angstrom": {"O102": 2.06, "O218": 2.062, "O70": 2.092, "O261": 2.234, "O117": 2.297}, "iao_charge": 1.24, "iao_charge_in_the_clean_stack": 1.25}, {"atom": "O72", "bonds_angstrom": {"Ga1": 1.839, "Ga2": 1.875, "In21": 2.371}, "bond_angles_degrees": [111.1, 116.3, 117.5], "iao_charge": -0.8, "iao_charge_in_the_clean_stack": -0.8}, {"atom": "O97", "bonds_angstrom": {"Al170": 1.805, "Al165": 1.901, "Sn271": 2.061}, "bond_angles_degrees": [103.8, 117.5, 135.6], "iao_charge": -0.88, "iao_charge_in_the_clean_stack": -0.84}], "new_bonds_angstrom": {"In21–O72": 2.37, "In39–O117": 2.3, "O89–Sn271": 2.1, "O92–Sn271": 2.11, "O93–Sn271": 2.0, "O96–Sn271": 2.32, "O97–Sn271": 2.06, "O128–Sn271": 1.97, "Al187–O249": 1.92}, "broken_bonds_angstrom": {"Ga5–O96": 2.42, "In22–O65": 2.92, "In39–O72": 3.16, "O97–Al187": 2.61}, "largest_move_of_a_host_atom_angstrom": {"within 5 Å": 0.51, "beyond": 0.55}, "included_correction_for_periodic_images_eV": 0.04, "near_atoms_angstrom": {"Sn271": [0.0, 0.0, 0.0], "O128": [0.93, -1.09, 1.35], "O93": [0.78, 1.64, 0.84], "O97": [1.06, 0.07, -1.77], "O89": [-1.57, 1.11, -0.85], "O92": [-0.73, -1.75, -0.92], "O96": [-2.12, -0.53, 0.77], "Al143": [-2.56, -1.12, -0.99], "Ga5": [-2.49, 1.86, 0.71], "Zn51": [2.86, -0.84, 1.31], "Al187": [0.24, -2.35, -2.3], "Al170": [2.85, 0.24, -1.66], "Zn45": [0.68, -0.88, 3.28], "Zn48": [0.27, 2.17, 2.7], "O252": [3.22, -1.15, -0.66], "Al160": [-1.64, 2.15, -2.32], "Ga19": [-2.34, -1.6, 2.22], "O121": [-1.8, 1.93, 2.48], "Al165": [0.67, 0.55, -3.57], "Zn46": [-1.47, -3.59, 0.34], "O131": [-1.01, -1.75, 3.46], "O135": [-2.52, 3.69, 0.29], "O65": [-2.59, -3.37, 1.87], "O257": [-4.33, 1.8, 0.89], "O77": [0.64, -4.18, 2.25], "In22": [-0.65, -3.79, 4.0], "O64": [-1.53, -2.76, 5.71], "In35": [-3.88, -4.78, 3.1], "O231": [-2.08, -5.23, 4.02], "O203": [0.67, -4.57, 5.4], "In21": [0.57, 4.54, 6.35], "O261": [0.25, -3.26, 8.09], "O218": [2.74, -2.62, 9.03], "O72": [1.98, 5.22, 8.13], "Ga1": [3.69, -5.46, 7.53], "O70": [-0.24, -1.93, 10.33], "In39": [1.19, -3.44, 10.1], "Ga2": [1.79, 4.29, 9.74], "O102": [1.54, -5.29, 10.94], "O117": [1.88, -2.64, 12.14]}}, "change of HSE06's formation energy in a cell of twice the area, eV": -0.03, "higher_forms_without_the_electronic_search": {"r²SCAN": [{"eV_higher": 0.33, "net_spin_moment_mu_B": 0, "new_bonds_angstrom": {"Ga5–O93": 1.92, "In26–O87": 2.48, "In37–O218": 2.43, "In39–O117": 2.24, "O89–Sn271": 2.07, "O92–Sn271": 2.11, "O93–Sn271": 2.01, "O96–Sn271": 2.24, "O97–Sn271": 2.05, "O128–Sn271": 1.96, "Al187–O249": 1.89}, "broken_bonds_angstrom": {"Ga5–O89": 2.75, "Ga5–O96": 2.56, "In22–O65": 2.91, "In26–O93": 3.5, "In37–O100": 2.91, "In39–O72": 3.18, "O97–Al187": 2.82}}, {"eV_higher": 0.44, "net_spin_moment_mu_B": 0, "new_bonds_angstrom": {"In39–O117": 2.25, "Zn49–O88": 2.04, "Zn55–O209": 2.06, "O86–Al185": 1.9, "O89–Sn271": 2.08, "O92–Sn271": 2.06, "O93–Sn271": 2.07, "O96–Sn271": 2.25, "O97–Sn271": 2.08, "O116–Al143": 1.8, "O128–Sn271": 2.02, "Al187–O249": 1.9}, "broken_bonds_angstrom": {"Ga5–O96": 2.76, "In25–O117": 2.5, "In39–O72": 3.13, "Zn49–O80": 3.0, "Zn55–O116": 3.48, "O86–Al143": 3.05, "O89–Al143": 3.29, "O92–Al143": 3.22, "O97–Al187": 2.59}}]}}], "charges_tried_and_not_held": {"HSE06": {"0": "an electron lay in the stack's own empty states, wholly or in part"}, "r²SCAN": {"0": "an electron lay in the stack's own empty states, wholly or in part"}}, "agreement_of_the_functionals": {"formation_energies_of_one_sign": "1 of 1"}, "run_times": ["r²SCAN relaxation in our DFT code, 7 runs (270 atoms): 71 to 513 s each on 16 vCPUs (AMD EPYC, Intel Xeon).", "search of the defect's forms with the learned potential PET-MAD, 2 runs (270 atoms): 285 to 311 s each on 16 vCPUs (AMD EPYC).", "r²SCAN single point with a search for lower states in our DFT code (270 atoms): 135 s on 16 vCPUs (AMD EPYC).", "r²SCAN rough single points on the proposed forms in our DFT code, 4 runs (270 atoms): 92 to 283 s each on 16 vCPUs (AMD EPYC, AMD EPYC 9755).", "relaxations with a learned potential, and not DFT, 2 runs (270 atoms): 9 to 18 s each on one shared H100.", "r²SCAN single point with a search for lower states in our DFT code (270 atoms): 13 s on one H100.", "r²SCAN relaxation in our DFT code, 5 runs (270 atoms): 13 to 21 s each on one H100.", "HSE06 relaxation in our DFT code (270 atoms): 19 s on one H200.", "HSE06 single point with a search for lower states in our DFT code (270 atoms): 35 s on one H200.", "HSE06 relaxation in our DFT code, 3 runs (270 to 540 atoms): 33 to 54 s each on one H100.", "HSE06 single point with a search for lower states in our DFT code (270 atoms): 38 s on one H100.", "HISS single point with a search for lower states in our DFT code, 2 runs (270 atoms): 51 to 63 s each on one H100.", "TASK single point with a search for lower states in our DFT code (270 atoms): 14 s on one H100.", "TASK single point with a search for lower states in our DFT code (270 atoms): 129 s on 16 vCPUs (AMD EPYC).", "HSE06 relaxation in our DFT code (540 atoms): 555 s on 60 vCPUs (Intel Xeon)."]}